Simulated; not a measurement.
{"material": "InP₃ on Si(001)", "family": "metallic compounds on silicon and germanium", "design": {"semiconductor": "Si", "face": "(001)", "contact": "InP3"}, "name": "InP₃ on Si(001)", "semiconductor": "Si", "semiconductor_face": "(001)", "contact": "InP3", "contact_structure": "relaxed from COD 1536650", "contact_space_group": "R-3m", "spin": "none, so any magnetic order is left out", "terminating_element": null, "segregated_element": null, "method": "Periodic cells of alternating semiconductor and contact, each with two interfaces and its own orientation of the contact, which takes the strain. The learned potential PET-MAD chose each cell's endings and arrangement. Our DFT code then relaxed all but the semiconductor's middle in r²SCAN (PAW, 480 eV). A barrier joins r²SCAN's Fermi level to the bulk's HSE06 band edges through the electrostatic potential in that middle, with spin–orbit coupling in the valence edge. It and the interface energy are means of the cell's two interfaces. The interface energy is against the bulk semiconductor and the strained contact, whose strain energy is the learned potential's, at the chemical potentials given, which are in the middle of any range that is left free, and against the pure element for any added atoms. That with no reservoir has each cell at the potentials that favour it least, of those that the two crystals allow. A relaxation has settled once its forces are under 0.12 eV/Å and the next step promises under 0.03 eV, or once they are under 0.35 eV/Å and two steps have gained under 0.03 eV.", "check_against_measurements": {"summary": "This method failed its comparison with measurements on such contacts. Against published barriers of 12 compound contacts on Si and Ge, half of them sputtered nitrides and most with one reading, it was 0.30 eV off (root mean square). The difference between two contacts was 0.36 eV off, which is worse than the 0.26 eV of predicting none, and had the right sign in only 7 of 18 pairs that differ by 0.2 eV or more. Three of the nitrides, including the worst miss, had an amorphous layer at the interface, which the calculation lacks, but it fails without them too. SiGe and interface energies are unchecked. So these values are this method's, and aren't known to be a real contact's.", "properties": {}}, "notes": ["every interface is clean and at 0 K; the search lets the outer 3 to 4 Å of each crystal mix, which for a reactive metal can take up most or all of the contact, as that may be only 11 Å thick", "the search is short and can miss the lowest arrangement, and the barriers have no image lowering or band bending", "the k-mesh is shifted to leave out the zone's centre, so states at a band's very edge aren't sampled; a negative barrier means that the Fermi level lies in the band, and its size is rough", "VASP supplied the band edges' small steps from the k-mesh to the true extrema, and the spin–orbit shift"], "caution": "Some of these results are doubtful; see the notes after them.", "electron_barrier_eV": 0.24, "hole_barrier_eV": 0.88, "hse06_band_gap_eV": 1.12, "interface_energy_J_per_m2": 0.4, "interface_energy_with_no_reservoir_J_per_m2": 0.43, "values_are": "means over the cells", "cells_without_a_result": 0, "barrier_standard_error_eV": 0.23, "barrier_standard_error_is": "from the difference between a cell's two interfaces", "chemical_potentials_against_the_elements_eV": {"Si": 0.0, "In": -0.29, "P": -0.1}, "cells": [{"contact_face": "(10-11)", "contact_strains_percent": [2.8, -3.7], "area_angstrom2": 59.2, "formula": "In12P37Si67", "electron_barrier_eV": 0.44, "hole_barrier_eV": 0.68, "interface_energy_J_per_m2": 0.33, "rough_electron_barriers_at_the_semiconductors_upper_and_lower_faces_from_the_field_in_its_middle_eV": [0.89, -0.01], "k_mesh": [4, 4, 1], "largest_force_eV_per_angstrom": 0.04, "relaxation_settled": true, "thickest_mixed_layer_angstrom": 0.1, "contact_atoms": 49, "contact_atoms_over_3.6_angstrom_from_the_semiconductors": 34, "structure_from_the_learned_potential": {"lattice_angstrom": [[7.693, 0.0, 0.0], [0.0, 7.693, 0.0], [3.466, -2.464, 40.336]], "species": ["P", "P", "P", "P", "P", "P", "In", "In", "In", "P", "In", "P", "P", "P", "P", "P", "Si", "Si", "P", "Si", "Si", "Si", "Si", "Si", "Si", "Si", "Si", "Si", "Si", "Si", "Si", "Si", "Si", "Si", "Si", "Si", "Si", "Si", "Si", "Si", "Si", "Si", "Si", "Si", "Si", "Si", "Si", "Si", "Si", "Si", "Si", "Si", "Si", "Si", "Si", "Si", "Si", "Si", "Si", "Si", "Si", "Si", "Si", "Si", "Si", "Si", "Si", "Si", "Si", "Si", "Si", "Si", "Si", "Si", "Si", "Si", "Si", "Si", "Si", "Si", "Si", "Si", "Si", "Si", "P", "P", "P", "P", "P", "P", "In", "In", "In", "In", "P", "P", "P", "P", "P", "P", "In", "In", "P", "P", "P", "P", "P", "P", "P", "P", "P", "P", "P", "P", "In", "In"], "cartesian_positions_angstrom": [[4.457, 7.419, -16.98], [0.631, 3.579, -16.948], [0.136, 7.406, -16.969], [3.951, 3.569, -16.931], [6.131, 5.986, -16.83], [2.28, 2.124, -16.682], [6.132, 1.996, -16.589], [2.291, 5.845, -16.375], [6.135, 5.684, -14.28], [6.197, 1.921, -13.955], [2.267, 1.971, -14.039], [2.442, 5.819, -13.61], [3.899, 4.134, -13.613], [7.642, 3.573, -13.578], [3.892, 7.488, -13.543], [7.573, 0.216, -13.579], [4.575, 3.883, -11.475], [6.999, 3.817, -11.43], [4.554, 7.675, -11.415], [6.989, 0.03, -11.43], [7.608, 5.77, -10.256], [3.957, 1.933, -10.247], [3.994, 5.779, -10.178], [7.554, 1.927, -10.168], [1.932, 5.8, -8.988], [1.924, 1.901, -8.985], [5.817, 5.787, -8.718], [5.741, 1.917, -8.705], [1.937, 3.851, -7.594], [1.928, 7.695, -7.554], [5.76, 3.855, -7.399], [5.77, 7.695, -7.38], [3.809, 3.851, -6.122], [3.815, -0.004, -6.113], [0.038, 3.844, -6.135], [0.036, 0.004, -6.115], [3.846, 5.77, -4.76], [3.846, 1.923, -4.76], [0.0, 5.77, -4.76], [0.0, 1.923, -4.76], [5.77, 1.923, -3.4], [5.77, 5.77, -3.4], [1.923, 1.923, -3.4], [1.923, 5.77, -3.4], [5.77, 3.846, -2.04], [5.77, 7.693, -2.04], [1.923, 3.846, -2.04], [1.923, 7.693, -2.04], [0.0, 0.0, -0.68], [0.0, 3.846, -0.68], [3.846, 0.0, -0.68], [3.846, 3.846, -0.68], [0.0, 1.923, 0.68], [0.0, 5.77, 0.68], [3.846, 1.923, 0.68], [3.846, 5.77, 0.68], [1.923, 5.77, 2.04], [1.923, 1.923, 2.04], [5.77, 5.77, 2.04], [5.77, 1.923, 2.04], [1.923, 7.693, 3.4], [1.923, 3.846, 3.4], [5.77, 7.693, 3.4], [5.77, 3.846, 3.4], [3.846, 3.846, 4.76], [3.846, 0.0, 4.76], [0.0, 3.846, 4.76], [0.0, 0.0, 4.76], [3.844, 5.77, 6.17], [3.847, 1.921, 6.079], [7.693, 5.767, 6.079], [7.691, 1.924, 6.17], [5.842, 5.752, 7.493], [1.995, 1.905, 7.493], [5.694, 1.938, 7.501], [1.847, 5.786, 7.501], [5.774, 7.686, 8.84], [1.928, 3.84, 8.84], [1.912, 0.006, 8.917], [5.758, 3.852, 8.916], [3.873, 7.009, 10.08], [0.026, 3.163, 10.08], [7.654, 0.678, 10.122], [3.808, 4.524, 10.122], [4.115, 7.67, 12.229], [0.269, 3.824, 12.23], [7.464, 0.087, 12.32], [3.616, 3.933, 12.321], [5.83, 6.283, 12.534], [1.983, 2.436, 12.533], [5.778, 2.383, 12.88], [1.932, 6.229, 12.879], [5.781, 6.153, 15.193], [1.934, 2.309, 15.191], [1.916, 5.994, 15.469], [5.762, 2.149, 15.469], [7.454, 0.735, 15.679], [3.606, 4.58, 15.684], [0.241, 4.564, 15.684], [4.086, 0.719, 15.679], [5.768, 2.906, 18.303], [1.921, 6.762, 18.294], [5.774, 6.842, 18.104], [1.928, 2.996, 18.105], [7.438, 0.598, 17.879], [3.594, 4.444, 17.885], [4.105, 0.588, 17.874], [0.257, 4.433, 17.881], [4.126, 1.264, 21.192], [0.232, 5.089, 21.157], [7.403, 1.253, 21.202], [3.603, 5.08, 21.167], [5.771, 2.718, 20.938], [1.921, 6.514, 20.945], [5.76, 6.644, 20.75], [1.913, 2.744, 20.748]]}, "structure_relaxed_in_r2scan": {"lattice_angstrom": [[7.693, 0.0, 0.0], [0.0, 7.693, 0.0], [3.47, -2.468, 40.369]], "species": ["P", "P", "P", "P", "P", "P", "In", "In", "In", "P", "In", "P", "P", "P", "P", "P", "Si", "Si", "P", "Si", "Si", "Si", "Si", "Si", "Si", "Si", "Si", "Si", "Si", "Si", "Si", "Si", "Si", "Si", "Si", "Si", "Si", "Si", "Si", "Si", "Si", "Si", "Si", "Si", "Si", "Si", "Si", "Si", "Si", "Si", "Si", "Si", "Si", "Si", "Si", "Si", "Si", "Si", "Si", "Si", "Si", "Si", "Si", "Si", "Si", "Si", "Si", "Si", "Si", "Si", "Si", "Si", "Si", "Si", "Si", "Si", "Si", "Si", "Si", "Si", "Si", "Si", "Si", "Si", "P", "P", "P", "P", "P", "P", "In", "In", "In", "In", "P", "P", "P", "P", "P", "P", "In", "In", "P", "P", "P", "P", "P", "P", "P", "P", "P", "P", "P", "P", "In", "In"], "cartesian_positions_angstrom": [[4.466, 7.424, -16.987], [0.634, 3.583, -16.954], [0.134, 7.402, -16.983], [3.949, 3.559, -16.942], [6.135, 5.981, -16.841], [2.276, 2.121, -16.711], [6.144, 2.02, -16.611], [2.302, 5.87, -16.418], [6.145, 5.703, -14.294], [6.215, 1.914, -13.976], [2.296, 1.966, -14.065], [2.442, 5.805, -13.643], [3.91, 4.134, -13.627], [7.638, 3.578, -13.589], [3.892, 7.468, -13.554], [7.595, 0.213, -13.592], [4.574, 3.867, -11.491], [6.996, 3.81, -11.445], [4.554, 7.669, -11.426], [6.979, 0.021, -11.448], [7.606, 5.763, -10.264], [3.94, 1.923, -10.248], [3.986, 5.772, -10.197], [7.546, 1.918, -10.176], [1.926, 5.798, -8.989], [1.911, 1.898, -8.981], [5.812, 5.781, -8.731], [5.732, 1.912, -8.711], [1.932, 3.849, -7.597], [1.923, 7.692, -7.556], [5.755, 3.852, -7.412], [5.768, 7.688, -7.39], [3.806, 3.85, -6.126], [3.812, -0.004, -6.117], [0.034, 3.845, -6.14], [0.033, 0.002, -6.117], [3.846, 5.77, -4.76], [3.846, 1.923, -4.76], [0.0, 5.77, -4.76], [0.0, 1.923, -4.76], [5.77, 1.923, -3.4], [5.77, 5.77, -3.4], [1.923, 1.923, -3.4], [1.923, 5.77, -3.4], [5.77, 3.846, -2.04], [5.77, 7.693, -2.04], [1.923, 3.846, -2.04], [1.923, 7.693, -2.04], [0.0, 0.0, -0.68], [0.0, 3.846, -0.68], [3.846, 0.0, -0.68], [3.846, 3.846, -0.68], [0.0, 1.923, 0.68], [0.0, 5.77, 0.68], [3.846, 1.923, 0.68], [3.846, 5.77, 0.68], [1.923, 5.77, 2.04], [1.923, 1.923, 2.04], [5.77, 5.77, 2.04], [5.77, 1.923, 2.04], [1.923, 7.693, 3.4], [1.923, 3.846, 3.4], [5.77, 7.693, 3.4], [5.77, 3.846, 3.4], [3.846, 3.846, 4.76], [3.846, 0.0, 4.76], [0.0, 3.846, 4.76], [0.0, 0.0, 4.76], [3.844, 5.771, 6.175], [3.849, 1.92, 6.073], [7.695, 5.767, 6.073], [7.691, 1.924, 6.175], [5.847, 5.752, 7.484], [2.001, 1.904, 7.484], [5.692, 1.933, 7.494], [1.845, 5.781, 7.494], [5.78, 7.683, 8.834], [1.933, 3.836, 8.831], [1.915, 0.001, 8.901], [5.762, 3.848, 8.899], [3.877, 7.011, 10.071], [0.031, 3.164, 10.069], [7.665, 0.67, 10.111], [3.818, 4.517, 10.108], [4.108, 7.684, 12.227], [0.261, 3.837, 12.225], [7.444, 0.078, 12.318], [3.598, 3.927, 12.315], [5.805, 6.288, 12.562], [1.96, 2.443, 12.558], [5.781, 2.438, 12.935], [1.935, 6.283, 12.934], [5.784, 6.148, 15.221], [1.938, 2.302, 15.215], [1.916, 6.0, 15.499], [5.763, 2.155, 15.5], [7.461, 0.747, 15.684], [3.613, 4.591, 15.686], [0.241, 4.573, 15.69], [4.087, 0.73, 15.688], [5.768, 2.919, 18.333], [1.921, 6.77, 18.314], [5.772, 6.851, 18.118], [1.925, 3.001, 18.115], [7.44, 0.594, 17.881], [3.594, 4.436, 17.885], [4.097, 0.584, 17.88], [0.249, 4.427, 17.884], [4.114, 1.266, 21.216], [0.232, 5.096, 21.184], [7.414, 1.257, 21.225], [3.612, 5.085, 21.187], [5.768, 2.705, 20.961], [1.925, 6.509, 20.954], [5.766, 6.632, 20.756], [1.917, 2.74, 20.75]]}}, {"contact_face": "(01-12)", "contact_strains_percent": [5.4, 2.8], "area_angstrom2": 88.8, "formula": "In13P44Si102", "electron_barrier_eV": 0.04, "hole_barrier_eV": 1.08, "interface_energy_J_per_m2": 0.48, "k_mesh": [4, 2, 1], "largest_force_eV_per_angstrom": 0.073, "relaxation_settled": true, "thickest_mixed_layer_angstrom": 0.0, "contact_atoms": 57, "contact_atoms_over_3.6_angstrom_from_the_semiconductors": 39, "structure_from_the_learned_potential": {"lattice_angstrom": [[7.693, 0.0, 0.0], [0.0, 11.539, 0.0], [-2.366, 4.152, 37.269]], "species": ["P", "In", "P", "In", "In", "In", "P", "P", "In", "P", "P", "P", "P", "P", "P", "P", "P", "Si", "Si", "Si", "Si", "Si", "Si", "Si", "Si", "Si", "Si", "Si", "Si", "Si", "Si", "Si", "Si", "Si", "Si", "Si", "Si", "Si", "Si", "Si", "Si", "Si", "Si", "Si", "Si", "Si", "Si", "Si", "Si", "Si", "Si", "Si", "Si", "Si", "Si", "Si", "Si", "Si", "Si", "Si", "Si", "Si", "Si", "Si", "Si", "Si", "Si", "Si", "Si", "Si", "Si", "Si", "Si", "Si", "Si", "Si", "Si", "Si", "Si", "Si", "Si", "Si", "Si", "Si", "Si", "Si", "Si", "Si", "Si", "Si", "Si", "Si", "Si", "Si", "Si", "Si", "Si", "Si", "Si", "Si", "Si", "Si", "Si", "Si", "Si", "Si", "Si", "Si", "Si", "Si", "Si", "Si", "Si", "Si", "Si", "Si", "Si", "Si", "Si", "P", "P", "P", "P", "P", "P", "P", "P", "P", "P", "In", "In", "In", "In", "P", "P", "P", "P", "P", "P", "P", "P", "P", "P", "P", "P", "In", "In", "In", "In", "P", "P", "P", "P", "P", "P", "P", "P", "P", "P"], "cartesian_positions_angstrom": [[0.23, 7.294, -16.175], [4.016, 7.242, -16.08], [0.226, 1.29, -15.863], [4.226, 1.453, -15.664], [0.131, 9.898, -15.805], [7.504, 4.064, -15.727], [3.937, 9.761, -15.124], [5.062, 3.824, -14.678], [2.42, 5.286, -14.656], [2.1, 9.668, -13.882], [5.749, 9.68, -13.878], [5.77, 7.668, -12.923], [5.742, 0.163, -12.918], [2.019, 0.109, -12.91], [1.991, 7.693, -12.841], [1.966, 3.524, -12.805], [5.649, 3.244, -12.674], [0.015, 3.846, -11.628], [0.025, 0.038, -11.623], [7.692, 7.771, -11.586], [3.906, 7.734, -11.516], [3.874, 0.032, -11.511], [3.781, 3.783, -11.455], [7.684, 5.79, -10.288], [7.698, 1.95, -10.228], [3.862, 5.77, -10.214], [0.013, 9.678, -10.228], [3.871, 9.648, -10.175], [3.816, 1.904, -10.096], [1.91, 5.777, -8.886], [5.79, 5.783, -8.865], [1.927, 9.63, -8.848], [5.797, 9.631, -8.838], [5.787, 1.915, -8.828], [1.884, 1.906, -8.799], [1.918, 7.692, -7.501], [5.783, 3.857, -7.492], [1.915, 3.861, -7.49], [5.784, 7.698, -7.489], [5.781, 11.541, -7.465], [1.909, 11.528, -7.455], [3.847, -0.001, -6.117], [3.849, 3.852, -6.133], [3.848, 7.692, -6.135], [-0.003, -0.005, -6.101], [0.002, 3.853, -6.12], [0.006, 7.692, -6.123], [3.846, 1.923, -4.76], [3.846, 5.77, -4.76], [3.846, 9.616, -4.76], [0.0, 1.923, -4.76], [0.0, 5.77, -4.76], [0.0, 9.616, -4.76], [5.77, 9.616, -3.4], [5.77, 1.923, -3.4], [5.77, 5.77, -3.4], [1.923, 9.616, -3.4], [1.923, 1.923, -3.4], [1.923, 5.77, -3.4], [5.77, 11.539, -2.04], [5.77, 3.846, -2.04], [5.77, 7.693, -2.04], [1.923, 11.539, -2.04], [1.923, 3.846, -2.04], [1.923, 7.693, -2.04], [0.0, 7.693, -0.68], [0.0, 0.0, -0.68], [0.0, 3.846, -0.68], [3.846, 7.693, -0.68], [3.846, 0.0, -0.68], [3.846, 3.846, -0.68], [0.0, 9.616, 0.68], [0.0, 1.923, 0.68], [0.0, 5.77, 0.68], [3.846, 9.616, 0.68], [3.846, 1.923, 0.68], [3.846, 5.77, 0.68], [1.923, 5.77, 2.04], [1.923, 9.616, 2.04], [1.923, 1.923, 2.04], [5.77, 5.77, 2.04], [5.77, 9.616, 2.04], [5.77, 1.923, 2.04], [1.923, 7.693, 3.4], [1.923, 11.539, 3.4], [1.923, 3.846, 3.4], [5.77, 7.693, 3.4], [5.77, 11.539, 3.4], [5.77, 3.846, 3.4], [3.846, 3.846, 4.76], [3.846, 7.693, 4.76], [3.846, 0.0, 4.76], [0.0, 3.846, 4.76], [0.0, 7.693, 4.76], [0.0, 0.0, 4.76], [3.843, 5.764, 6.147], [3.838, 9.612, 6.104], [3.835, 1.94, 6.123], [7.697, 5.768, 6.153], [7.705, 9.606, 6.1], [7.685, 1.926, 6.094], [5.776, 9.598, 7.424], [5.781, 1.961, 7.453], [1.922, 9.596, 7.472], [1.888, 1.948, 7.464], [5.765, 5.777, 7.525], [1.93, 5.722, 7.544], [5.782, 11.532, 8.725], [1.904, 0.012, 8.782], [1.934, 7.682, 8.862], [5.768, 7.739, 8.859], [5.824, 3.845, 8.886], [1.897, 3.789, 8.949], [3.874, 11.494, 10.042], [7.656, 0.06, 10.091], [3.9, 3.558, 10.173], [3.847, 7.839, 10.216], [0.01, 7.783, 10.181], [7.659, 3.93, 10.362], [7.63, 9.733, 11.44], [3.868, 9.745, 11.464], [3.922, 1.66, 11.48], [7.579, 1.868, 11.517], [7.622, 6.066, 11.677], [3.968, 6.626, 12.128], [3.565, 4.543, 12.082], [1.887, 10.285, 12.337], [5.758, 1.448, 12.701], [5.95, 6.676, 13.062], [1.703, 6.475, 13.864], [1.838, 1.322, 13.5], [5.75, 9.308, 13.666], [5.452, 3.821, 13.949], [1.636, 3.823, 14.22], [1.835, 9.135, 14.195], [3.599, 9.658, 15.388], [3.346, 3.861, 15.638], [0.083, 9.72, 15.362], [-0.076, 3.868, 15.633], [0.159, 0.364, 15.606], [-0.016, 6.046, 16.013], [3.487, 0.323, 15.641], [3.411, 6.033, 16.029], [1.803, 0.41, 17.087], [1.693, 6.202, 17.419], [5.66, 0.571, 17.367], [5.552, 6.253, 17.7], [1.723, 8.896, 17.712], [1.72, 3.02, 17.786], [5.611, 8.96, 17.821], [5.613, 3.231, 17.98], [7.285, 9.162, 19.257], [7.282, 3.295, 19.465], [3.931, 9.105, 19.258], [3.884, 3.271, 19.376], [3.858, 11.274, 19.689], [3.931, 5.401, 19.904], [7.177, 11.343, 19.573], [7.28, 5.452, 20.012]]}, "structure_relaxed_in_r2scan": {"lattice_angstrom": [[7.693, 0.0, 0.0], [0.0, 11.539, 0.0], [-2.269, 4.367, 37.394]], "species": ["P", "In", "P", "In", "In", "In", "P", "P", "In", "P", "P", "P", "P", "P", "P", "P", "P", "Si", "Si", "Si", "Si", "Si", "Si", "Si", "Si", "Si", "Si", "Si", "Si", "Si", "Si", "Si", "Si", "Si", "Si", "Si", "Si", "Si", "Si", "Si", "Si", "Si", "Si", "Si", "Si", "Si", "Si", "Si", "Si", "Si", "Si", "Si", "Si", "Si", "Si", "Si", "Si", "Si", "Si", "Si", "Si", "Si", "Si", "Si", "Si", "Si", "Si", "Si", "Si", "Si", "Si", "Si", "Si", "Si", "Si", "Si", "Si", "Si", "Si", "Si", "Si", "Si", "Si", "Si", "Si", "Si", "Si", "Si", "Si", "Si", "Si", "Si", "Si", "Si", "Si", "Si", "Si", "Si", "Si", "Si", "Si", "Si", "Si", "Si", "Si", "Si", "Si", "Si", "Si", "Si", "Si", "Si", "Si", "Si", "Si", "Si", "Si", "Si", "Si", "P", "P", "P", "P", "P", "P", "P", "P", "P", "P", "In", "In", "In", "In", "P", "P", "P", "P", "P", "P", "P", "P", "P", "P", "P", "P", "In", "In", "In", "In", "P", "P", "P", "P", "P", "P", "P", "P", "P", "P"], "cartesian_positions_angstrom": [[0.165, 7.269, -16.266], [3.915, 7.242, -16.204], [0.177, 1.194, -15.968], [4.168, 1.316, -15.733], [0.106, 9.855, -15.881], [7.502, 3.98, -15.773], [3.921, 9.754, -15.19], [5.061, 3.676, -14.716], [2.528, 5.071, -14.803], [2.071, 9.68, -13.942], [5.743, 9.684, -13.944], [5.77, 7.677, -12.974], [5.736, 0.186, -12.95], [2.005, 0.135, -12.949], [1.979, 7.694, -12.916], [1.962, 3.447, -12.802], [5.651, 3.15, -12.692], [0.008, 3.829, -11.64], [0.02, 0.044, -11.619], [7.697, 7.773, -11.608], [3.887, 7.736, -11.557], [3.864, 0.046, -11.533], [3.782, 3.77, -11.464], [7.68, 5.788, -10.31], [7.689, 1.949, -10.222], [3.858, 5.774, -10.244], [0.007, 9.671, -10.236], [3.869, 9.648, -10.205], [3.829, 1.904, -10.094], [1.908, 5.78, -8.906], [5.785, 5.783, -8.884], [1.927, 9.63, -8.863], [5.789, 9.633, -8.85], [5.79, 1.905, -8.817], [1.884, 1.904, -8.805], [1.916, 7.691, -7.512], [5.782, 3.858, -7.5], [1.915, 3.864, -7.502], [5.779, 7.694, -7.502], [5.78, 11.533, -7.462], [1.908, 11.525, -7.463], [3.845, -0.002, -6.118], [3.847, 3.854, -6.137], [3.845, 7.692, -6.138], [-0.002, -0.009, -6.101], [0.002, 3.855, -6.124], [0.003, 7.694, -6.129], [3.846, 1.923, -4.76], [3.846, 5.77, -4.76], [3.846, 9.616, -4.76], [0.0, 1.923, -4.76], [0.0, 5.77, -4.76], [0.0, 9.616, -4.76], [5.77, 9.616, -3.4], [5.77, 1.923, -3.4], [5.77, 5.77, -3.4], [1.923, 9.616, -3.4], [1.923, 1.923, -3.4], [1.923, 5.77, -3.4], [5.77, 11.539, -2.04], [5.77, 3.846, -2.04], [5.77, 7.693, -2.04], [1.923, 11.539, -2.04], [1.923, 3.846, -2.04], [1.923, 7.693, -2.04], [0.0, 7.693, -0.68], [0.0, 0.0, -0.68], [0.0, 3.846, -0.68], [3.846, 7.693, -0.68], [3.846, 0.0, -0.68], [3.846, 3.846, -0.68], [0.0, 9.616, 0.68], [0.0, 1.923, 0.68], [0.0, 5.77, 0.68], [3.846, 9.616, 0.68], [3.846, 1.923, 0.68], [3.846, 5.77, 0.68], [1.923, 5.77, 2.04], [1.923, 9.616, 2.04], [1.923, 1.923, 2.04], [5.77, 5.77, 2.04], [5.77, 9.616, 2.04], [5.77, 1.923, 2.04], [1.923, 7.693, 3.4], [1.923, 11.539, 3.4], [1.923, 3.846, 3.4], [5.77, 7.693, 3.4], [5.77, 11.539, 3.4], [5.77, 3.846, 3.4], [3.846, 3.846, 4.76], [3.846, 7.693, 4.76], [3.846, 0.0, 4.76], [0.0, 3.846, 4.76], [0.0, 7.693, 4.76], [0.0, 0.0, 4.76], [3.84, 5.766, 6.176], [3.816, 9.603, 6.126], [3.861, 1.923, 6.082], [7.697, 5.771, 6.17], [7.692, 9.602, 6.115], [7.703, 1.924, 6.086], [5.757, 9.574, 7.453], [5.783, 1.96, 7.425], [1.895, 9.563, 7.522], [1.94, 1.95, 7.413], [5.771, 5.757, 7.564], [1.92, 5.704, 7.587], [5.768, 11.541, 8.712], [1.892, 0.039, 8.752], [1.844, 7.647, 8.956], [5.752, 7.726, 8.928], [5.911, 3.794, 8.879], [1.903, 3.725, 8.936], [3.847, 11.576, 10.027], [7.65, 0.086, 10.082], [3.95, 3.63, 10.149], [3.788, 7.874, 10.265], [-0.061, 7.792, 10.365], [7.735, 3.896, 10.375], [7.619, 9.814, 11.444], [3.778, 9.833, 11.432], [3.933, 1.741, 11.483], [7.592, 1.862, 11.487], [7.285, 6.311, 12.069], [3.858, 6.745, 12.237], [3.816, 4.628, 12.094], [1.842, 10.371, 12.375], [5.774, 1.518, 12.723], [5.712, 7.158, 13.381], [1.57, 6.694, 13.771], [1.824, 1.484, 13.458], [5.655, 9.77, 13.644], [5.571, 3.925, 13.956], [1.777, 4.034, 14.179], [1.793, 9.298, 14.275], [3.577, 9.878, 15.438], [3.457, 4.042, 15.638], [0.008, 9.902, 15.402], [0.02, 4.037, 15.591], [0.117, 0.548, 15.658], [0.051, 6.19, 16.047], [3.442, 0.53, 15.676], [3.463, 6.21, 16.035], [1.774, 0.644, 17.13], [1.767, 6.344, 17.454], [5.637, 0.733, 17.365], [5.58, 6.418, 17.676], [1.767, 9.053, 17.712], [1.769, 3.226, 17.789], [5.631, 9.101, 17.894], [5.656, 3.388, 17.993], [7.336, 9.347, 19.275], [7.343, 3.463, 19.458], [3.937, 9.276, 19.316], [3.917, 3.416, 19.388], [3.884, 11.46, 19.728], [3.95, 5.533, 19.945], [7.2, 11.535, 19.584], [7.335, 5.608, 20.038]]}}], "notes_on_the_results": {"notes": ["at electron barriers under 0.11 eV the Fermi level is inside r²SCAN's own conduction band, whose electrons may hold the barrier up", "at hole barriers under 0.25 eV the Fermi level is inside r²SCAN's own valence band, whose holes may hold the barrier up"]}, "run_times": ["structure search with the learned potential PET-MAD, 2 runs (116 to 159 atoms): 768 to 860 s each on 16 vCPUs (AMD EPYC).", "r²SCAN relaxation in our DFT code, 2 runs (116 to 159 atoms): 55 to 224 s each on 16 vCPUs (AMD EPYC).", "r²SCAN single point in our DFT code (116 atoms): 262 s on 16 vCPUs (AMD EPYC).", "r²SCAN single point in our DFT code (159 atoms): 75 s on 16 vCPUs (AMD EPYC)."]}